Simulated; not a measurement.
{"material": "NbCr₂ on Ge(110)", "family": "metallic compounds on silicon and germanium", "design": {"semiconductor": "Ge", "face": "(110)", "contact": "NbCr2"}, "name": "NbCr₂ on Ge(110)", "semiconductor": "Ge", "semiconductor_face": "(110)", "contact": "NbCr2", "contact_structure": "relaxed from COD 1524739", "contact_space_group": "Fd-3m", "spin": "none, so any magnetic order is left out", "terminating_element": null, "segregated_element": null, "method": "Periodic cells of alternating semiconductor and contact, each with two interfaces and its own orientation of the contact, which takes the strain. The learned potential PET-MAD chose each cell's endings and arrangement. Our DFT code then relaxed all but the semiconductor's middle in r²SCAN (PAW, 480 eV). A barrier joins r²SCAN's Fermi level to the bulk's HSE06 band edges through the electrostatic potential in that middle, with spin–orbit coupling in the valence edge. It and the interface energy are means of the cell's two interfaces. The interface energy is against the bulk semiconductor and the strained contact, whose strain energy is the learned potential's, at the chemical potentials given, which are in the middle of any range that is left free, and against the pure element for any added atoms. That with no reservoir has each cell at the potentials that favour it least, of those that the two crystals allow. A relaxation has settled once its forces are under 0.12 eV/Å and the next step promises under 0.03 eV, or once they are under 0.35 eV/Å and two steps have gained under 0.03 eV.", "check_against_measurements": {"summary": "This method failed its comparison with measurements on such contacts. Against published barriers of 12 compound contacts on Si and Ge, half of them sputtered nitrides and most with one reading, it was 0.30 eV off (root mean square). The difference between two contacts was 0.36 eV off, which is worse than the 0.26 eV of predicting none, and had the right sign in only 7 of 18 pairs that differ by 0.2 eV or more. Three of the nitrides, including the worst miss, had an amorphous layer at the interface, which the calculation lacks, but it fails without them too. SiGe and interface energies are unchecked. So these values are this method's, and aren't known to be a real contact's.", "properties": {}}, "known_limit": "In the comparison with measurements, six of the seven contacts on Ge whose electron barriers were calculated under 0.35 eV measure 0.49 to 0.60 eV. So a low calculated electron barrier on Ge, or a high one for holes, is probably not a real contact's.", "notes": ["every interface is clean and at 0 K; the search lets the outer 3 to 4 Å of each crystal mix, which for a reactive metal can take up most or all of the contact, as that may be only 11 Å thick", "the search is short and can miss the lowest arrangement, and the barriers have no image lowering or band bending", "the k-mesh is shifted to leave out the zone's centre, so states at a band's very edge aren't sampled; a negative barrier means that the Fermi level lies in the band, and its size is rough", "VASP supplied the band edges' small steps from the k-mesh to the true extrema, and the spin–orbit shift"], "caution": "Some of these results are doubtful; see the notes after them.", "electron_barrier_eV": 0.55, "hole_barrier_eV": 0.1, "hse06_band_gap_eV": 0.65, "interface_energy_J_per_m2": 0.37, "interface_energy_with_no_reservoir_J_per_m2": 0.39, "values_are": "means over the cells", "cells_without_a_result": 0, "barrier_standard_error_eV": 0.18, "barrier_standard_error_is": "from the difference between a cell's two interfaces", "chemical_potentials_against_the_elements_eV": {"Ge": 0.0, "Nb": -0.04, "Cr": -0.02}, "cells": [{"contact_face": "(110)", "contact_strains_percent": [0.5, 0.5], "area_angstrom2": 68.3, "formula": "Cr44Ge79Nb27", "electron_barrier_eV": 0.55, "hole_barrier_eV": 0.1, "interface_energy_J_per_m2": 0.37, "rough_electron_barriers_at_the_semiconductors_upper_and_lower_faces_from_the_field_in_its_middle_eV": [0.73, 0.37], "k_mesh": [4, 4, 1], "largest_force_eV_per_angstrom": 0.089, "relaxation_settled": true, "thickest_mixed_layer_angstrom": 1.8, "contact_atoms": 71, "contact_atoms_over_3.6_angstrom_from_the_semiconductors": 44, "structure_from_the_learned_potential": {"lattice_angstrom": [[4.013, 5.676, 0.0], [-8.027, 5.676, 0.0], [-3.842, -1.061, 40.312]], "species": ["Cr", "Cr", "Nb", "Cr", "Cr", "Nb", "Nb", "Nb", "Cr", "Cr", "Cr", "Cr", "Nb", "Nb", "Nb", "Cr", "Cr", "Nb", "Cr", "Cr", "Ge", "Ge", "Ge", "Ge", "Ge", "Ge", "Ge", "Nb", "Ge", "Ge", "Ge", "Ge", "Ge", "Ge", "Ge", "Ge", "Ge", "Ge", "Ge", "Ge", "Ge", "Ge", "Ge", "Ge", "Ge", "Ge", "Ge", "Ge", "Ge", "Ge", "Ge", "Ge", "Ge", "Ge", "Ge", "Ge", "Ge", "Ge", "Ge", "Ge", "Ge", "Ge", "Ge", "Ge", "Ge", "Ge", "Ge", "Ge", "Ge", "Ge", "Ge", "Ge", "Ge", "Ge", "Ge", "Ge", "Ge", "Ge", "Ge", "Ge", "Ge", "Ge", "Ge", "Ge", "Ge", "Ge", "Ge", "Ge", "Ge", "Ge", "Ge", "Ge", "Ge", "Nb", "Nb", "Ge", "Ge", "Ge", "Ge", "Ge", "Ge", "Ge", "Cr", "Cr", "Cr", "Nb", "Cr", "Nb", "Nb", "Nb", "Cr", "Cr", "Cr", "Cr", "Nb", "Nb", "Nb", "Nb", "Cr", "Cr", "Cr", "Cr", "Cr", "Cr", "Cr", "Cr", "Nb", "Nb", "Nb", "Nb", "Cr", "Cr", "Cr", "Cr", "Cr", "Cr", "Cr", "Cr", "Nb", "Nb", "Nb", "Nb", "Cr", "Cr", "Cr", "Cr", "Cr", "Cr", "Cr", "Cr"], "cartesian_positions_angstrom": [[-4.432, 4.564, -16.665], [-6.461, 5.991, -16.65], [-3.95, 7.403, -16.654], [-2.415, 3.15, -16.603], [-0.431, 1.739, -16.586], [-0.924, 7.403, -16.611], [3.07, 4.571, -16.59], [0.086, 4.579, -16.549], [-2.453, 9.513, -15.513], [-2.413, 5.292, -15.454], [1.588, 2.466, -15.414], [1.566, 6.686, -15.36], [-4.947, 5.99, -14.256], [-3.92, 3.144, -14.241], [0.039, 0.308, -14.219], [-2.442, 7.362, -14.232], [-4.505, 8.806, -14.203], [-0.882, 3.205, -14.144], [-0.392, 6.056, -14.07], [1.624, 4.624, -13.971], [-2.355, 9.684, -13.079], [-2.616, 5.128, -12.98], [1.501, 2.161, -12.921], [1.754, 6.983, -12.851], [-1.068, 7.743, -12.109], [-0.053, 4.526, -12.022], [-4.643, 10.036, -11.986], [-3.898, 7.376, -11.966], [-6.04, 7.182, -10.229], [-3.998, 5.519, -10.142], [1.945, 7.082, -10.207], [3.977, 5.721, -10.021], [-1.973, 7.061, -9.888], [0.022, 5.596, -9.839], [-2.025, 2.778, -8.106], [-6.003, 8.459, -8.079], [-3.982, 4.268, -8.04], [-4.029, 9.946, -8.035], [-1.994, 8.58, -7.984], [0.002, 4.145, -7.93], [-2.007, 7.095, -6.02], [-6.02, 7.095, -6.02], [2.007, 7.095, -6.02], [-4.013, 5.676, -6.02], [-8.027, 5.676, -6.02], [0.0, 5.676, -6.02], [-4.013, 4.257, -4.013], [-4.013, 9.932, -4.013], [0.0, 4.257, -4.013], [-2.007, 8.514, -4.013], [-6.02, 8.514, -4.013], [-2.007, 2.838, -4.013], [-2.007, 7.095, -2.007], [-6.02, 7.095, -2.007], [2.007, 7.095, -2.007], [-4.013, 5.676, -2.007], [-8.027, 5.676, -2.007], [0.0, 5.676, -2.007], [-4.013, 4.257, 0.0], [-4.013, 9.932, 0.0], [0.0, 4.257, 0.0], [-2.007, 8.514, 0.0], [-6.02, 8.514, 0.0], [-2.007, 2.838, 0.0], [-2.007, 7.095, 2.007], [-6.02, 7.095, 2.007], [2.007, 7.095, 2.007], [-4.013, 5.676, 2.007], [-8.027, 5.676, 2.007], [0.0, 5.676, 2.007], [-4.013, 4.257, 4.013], [-4.013, 9.932, 4.013], [0.0, 4.257, 4.013], [-2.007, 8.514, 4.013], [-6.02, 8.514, 4.013], [-2.007, 2.838, 4.013], [-2.007, 7.095, 6.02], [-6.02, 7.095, 6.02], [2.007, 7.095, 6.02], [-4.013, 5.676, 6.02], [-8.027, 5.676, 6.02], [0.0, 5.676, 6.02], [0.058, 4.143, 7.912], [-3.995, 9.903, 7.991], [-2.088, 2.967, 7.985], [-1.949, 8.532, 8.009], [-5.963, 8.421, 8.106], [-4.037, 4.48, 8.25], [0.081, 5.729, 9.712], [-2.152, 6.778, 9.771], [-0.076, 0.198, 9.822], [-2.065, 1.616, 10.034], [-5.935, 7.036, 10.228], [-4.182, 5.078, 10.951], [-3.715, 7.772, 11.722], [-0.884, 8.11, 11.699], [0.222, 4.762, 11.896], [-4.649, 10.425, 11.896], [1.637, 2.546, 12.648], [-2.075, 1.642, 12.648], [-6.176, 4.448, 12.725], [-2.372, 5.492, 12.758], [-0.22, 6.438, 13.822], [1.786, 4.996, 13.854], [-2.241, 7.78, 13.932], [-3.762, 3.505, 13.952], [-4.29, 9.166, 13.992], [-4.748, 6.365, 13.986], [-0.722, 3.532, 13.991], [0.218, 0.673, 14.036], [1.732, 7.045, 15.168], [1.768, 2.82, 15.184], [-2.254, 5.651, 15.214], [-2.252, 9.888, 15.216], [0.253, 4.936, 16.357], [-0.756, 7.767, 16.369], [3.253, 4.923, 16.388], [-3.766, 7.763, 16.404], [-2.26, 3.506, 16.386], [-0.253, 2.096, 16.395], [-4.263, 4.92, 16.406], [-6.272, 6.348, 16.422], [-2.258, 9.892, 17.638], [1.751, 7.061, 17.603], [1.749, 2.803, 17.617], [-2.256, 5.635, 17.623], [-3.763, 3.504, 18.832], [0.242, 0.674, 18.822], [-4.765, 6.346, 18.836], [-0.757, 3.514, 18.817], [-4.268, 9.183, 18.825], [-0.252, 6.347, 18.821], [1.744, 4.93, 18.815], [-2.25, 7.764, 18.832], [1.75, 2.802, 20.042], [-2.26, 5.635, 20.051], [1.747, 7.058, 20.044], [-2.257, 9.893, 20.051], [-3.758, 7.758, 21.257], [0.235, 4.932, 21.262], [3.253, 4.932, 21.238], [-0.749, 7.767, 21.282], [-0.267, 2.098, 21.252], [-4.255, 4.92, 21.279], [-2.265, 3.512, 21.279], [-6.269, 6.344, 21.252], [1.744, 7.06, 22.478], [-2.254, 9.893, 22.461], [-2.256, 5.643, 22.503], [1.744, 2.794, 22.438]]}, "structure_relaxed_in_r2scan": {"lattice_angstrom": [[4.013, 5.676, 0.0], [-8.027, 5.676, 0.0], [-3.792, -1.046, 40.176]], "species": ["Cr", "Cr", "Nb", "Cr", "Cr", "Nb", "Nb", "Nb", "Cr", "Cr", "Cr", "Cr", "Nb", "Nb", "Nb", "Cr", "Cr", "Nb", "Cr", "Cr", "Ge", "Ge", "Ge", "Ge", "Ge", "Ge", "Ge", "Nb", "Ge", "Ge", "Ge", "Ge", "Ge", "Ge", "Ge", "Ge", "Ge", "Ge", "Ge", "Ge", "Ge", "Ge", "Ge", "Ge", "Ge", "Ge", "Ge", "Ge", "Ge", "Ge", "Ge", "Ge", "Ge", "Ge", "Ge", "Ge", "Ge", "Ge", "Ge", "Ge", "Ge", "Ge", "Ge", "Ge", "Ge", "Ge", "Ge", "Ge", "Ge", "Ge", "Ge", "Ge", "Ge", "Ge", "Ge", "Ge", "Ge", "Ge", "Ge", "Ge", "Ge", "Ge", "Ge", "Ge", "Ge", "Ge", "Ge", "Ge", "Ge", "Ge", "Ge", "Ge", "Ge", "Nb", "Nb", "Ge", "Ge", "Ge", "Ge", "Ge", "Ge", "Ge", "Cr", "Cr", "Cr", "Nb", "Cr", "Nb", "Nb", "Nb", "Cr", "Cr", "Cr", "Cr", "Nb", "Nb", "Nb", "Nb", "Cr", "Cr", "Cr", "Cr", "Cr", "Cr", "Cr", "Cr", "Nb", "Nb", "Nb", "Nb", "Cr", "Cr", "Cr", "Cr", "Cr", "Cr", "Cr", "Cr", "Nb", "Nb", "Nb", "Nb", "Cr", "Cr", "Cr", "Cr", "Cr", "Cr", "Cr", "Cr"], "cartesian_positions_angstrom": [[-4.483, 4.574, -16.58], [-6.508, 6.007, -16.576], [-3.981, 7.426, -16.583], [-2.462, 3.151, -16.486], [-0.48, 1.75, -16.472], [-0.97, 7.42, -16.512], [3.036, 4.578, -16.503], [0.058, 4.616, -16.437], [-2.505, 9.51, -15.449], [-2.452, 5.307, -15.407], [1.57, 2.496, -15.366], [1.497, 6.656, -15.239], [-4.982, 5.983, -14.262], [-3.98, 3.166, -14.165], [0.037, 0.326, -14.168], [-2.49, 7.365, -14.123], [-4.544, 8.812, -14.11], [-0.918, 3.2, -14.081], [-0.439, 6.088, -13.988], [1.614, 4.66, -13.896], [-2.367, 9.728, -12.986], [-2.684, 5.11, -12.908], [1.473, 2.131, -12.846], [1.75, 7.032, -12.721], [-1.085, 7.779, -12.022], [-0.027, 4.545, -12.0], [-4.677, 10.088, -11.941], [-3.913, 7.452, -11.939], [-6.026, 7.165, -10.225], [-3.904, 5.495, -10.2], [1.937, 7.053, -10.133], [3.992, 5.734, -9.989], [-1.944, 7.055, -9.825], [0.014, 5.572, -9.802], [-2.038, 2.799, -8.08], [-5.992, 8.45, -8.073], [-3.986, 4.286, -8.034], [-4.027, 9.941, -8.023], [-1.987, 8.592, -7.968], [0.007, 4.124, -7.908], [-2.007, 7.095, -6.02], [-6.02, 7.095, -6.02], [2.007, 7.095, -6.02], [-4.013, 5.676, -6.02], [-8.027, 5.676, -6.02], [0.0, 5.676, -6.02], [-4.013, 4.257, -4.013], [-4.013, 9.932, -4.013], [0.0, 4.257, -4.013], [-2.007, 8.514, -4.013], [-6.02, 8.514, -4.013], [-2.007, 2.838, -4.013], [-2.007, 7.095, -2.007], [-6.02, 7.095, -2.007], [2.007, 7.095, -2.007], [-4.013, 5.676, -2.007], [-8.027, 5.676, -2.007], [0.0, 5.676, -2.007], [-4.013, 4.257, 0.0], [-4.013, 9.932, 0.0], [0.0, 4.257, 0.0], [-2.007, 8.514, 0.0], [-6.02, 8.514, 0.0], [-2.007, 2.838, 0.0], [-2.007, 7.095, 2.007], [-6.02, 7.095, 2.007], [2.007, 7.095, 2.007], [-4.013, 5.676, 2.007], [-8.027, 5.676, 2.007], [0.0, 5.676, 2.007], [-4.013, 4.257, 4.013], [-4.013, 9.932, 4.013], [0.0, 4.257, 4.013], [-2.007, 8.514, 4.013], [-6.02, 8.514, 4.013], [-2.007, 2.838, 4.013], [-2.007, 7.095, 6.02], [-6.02, 7.095, 6.02], [2.007, 7.095, 6.02], [-4.013, 5.676, 6.02], [-8.027, 5.676, 6.02], [0.0, 5.676, 6.02], [0.043, 4.143, 7.914], [-4.003, 9.892, 7.984], [-2.102, 2.973, 7.987], [-1.968, 8.521, 7.995], [-5.975, 8.417, 8.104], [-4.083, 4.454, 8.224], [0.091, 5.727, 9.711], [-2.129, 6.783, 9.775], [-0.054, 0.17, 9.828], [-2.037, 1.58, 10.005], [-5.886, 6.987, 10.203], [-4.092, 5.115, 10.919], [-3.683, 7.848, 11.696], [-0.896, 8.183, 11.659], [0.23, 4.807, 11.914], [-4.698, 10.443, 11.916], [1.646, 2.513, 12.636], [-2.064, 1.739, 12.581], [-6.163, 4.512, 12.658], [-2.344, 5.531, 12.745], [-0.218, 6.51, 13.787], [1.788, 5.047, 13.848], [-2.237, 7.81, 13.889], [-3.763, 3.538, 13.938], [-4.249, 9.167, 13.974], [-4.724, 6.377, 13.961], [-0.7, 3.548, 13.991], [0.231, 0.687, 14.05], [1.725, 7.048, 15.137], [1.782, 2.859, 15.178], [-2.226, 5.677, 15.216], [-2.261, 9.908, 15.183], [0.268, 4.986, 16.314], [-0.76, 7.802, 16.332], [3.261, 4.942, 16.359], [-3.75, 7.79, 16.368], [-2.263, 3.526, 16.338], [-0.237, 2.132, 16.349], [-4.274, 4.953, 16.36], [-6.25, 6.385, 16.37], [-2.266, 9.923, 17.585], [1.761, 7.093, 17.552], [1.766, 2.848, 17.575], [-2.256, 5.667, 17.562], [-3.764, 3.542, 18.79], [0.255, 0.709, 18.77], [-4.759, 6.378, 18.786], [-0.756, 3.556, 18.752], [-4.255, 9.212, 18.791], [-0.251, 6.392, 18.791], [1.742, 4.973, 18.781], [-2.234, 7.796, 18.803], [1.758, 2.839, 19.989], [-2.251, 5.671, 20.001], [1.751, 7.096, 19.998], [-2.246, 9.925, 20.013], [-3.75, 7.79, 21.23], [0.24, 4.963, 21.23], [3.261, 4.967, 21.197], [-0.743, 7.798, 21.273], [-0.262, 2.144, 21.198], [-4.24, 4.945, 21.23], [-2.262, 3.547, 21.227], [-6.258, 6.378, 21.2], [1.755, 7.092, 22.439], [-2.244, 9.928, 22.428], [-2.251, 5.677, 22.478], [1.75, 2.819, 22.392]]}}], "notes_on_the_results": {"notes": ["at hole barriers under 0.02 eV the Fermi level is inside r²SCAN's own valence band, whose holes may hold the barrier up", "in its cell the two crystals have mixed, so the interface isn't abrupt: the barrier there is that of the mixed layer found, and not of the contact's own crystal and face, and the interface energy includes the heat of that reaction, as far as this thin cell and short search let it go"]}, "run_times": ["structure search with the learned potential PET-MAD (150 atoms): 914 s on 16 vCPUs (AMD EPYC).", "r²SCAN relaxation in our DFT code (150 atoms): 463 s on 16 vCPUs (Intel Xeon).", "r²SCAN single point in our DFT code (150 atoms): 294 s on 60 vCPUs (AMD EPYC)."]}